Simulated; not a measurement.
{"material": "amorphous Ga₀.₉Zr₀.₁O₁.₅₅ on 4H-SiC", "family": "amorphous insulators on GaN and silicon carbide", "design": {"channel": "4H-SiC", "host": "Ga", "guest": "Zr", "share": 0.1, "nitrogen": 0}, "what": "one periodic stack of amorphous Ga₀.₉Zr₀.₁O₁.₅₅ and 4H-SiC(0001), with two interfaces", "formula": "Ga40Zr4C120H24O80Si120", "method": "Quenched from the melt with the learned potential PET-MAD, and partly relaxed in r²SCAN with the channel's inner planes held. The barriers use this stack's line-up, HSE06 edges for the channel, and dielectric-dependent PBE0 edges for the vibrating glass. The channel is two mirrored halves, whose backs are capped with hydrogen and face each other across a gap.", "check_against_measurements": {"summary": "Barriers for holes were compared with 18 photoemission values from three groups, mostly of simple oxides on GaN. A change of insulator within one group's values was 0.63 eV off, against 1.03 eV for predicting no change, but among the metal oxides alone it was hardly better than predicting no change. Barriers for electrons failed the same check (1.6 eV off, no better than no change), and oxynitrides, the interface's own dipole and the other properties are unchecked.", "properties": {"barrier for holes": {"bar": "missed, with an error in a change of 0.63 eV, where 0.5 was allowed and predicting no change gives 1.03", "least_change_taken_as_resolved": "0.65 eV"}}, "failed": {"barrier for electrons": "an error in a change of 1.63 eV, against a bar of 0.50 and 1.60 for predicting no change"}}, "known_limit": "Against 12 measured cases on GaN and SiC, ten of this method's conduction edges were within about 0.8 eV, as often high as low. MgO's was about 3 eV too low, and that of an oxide of Al and Ti 1.5 eV too high. So a change in the barrier for electrons between insulators was no better than predicting none.", "caveats": ["By our own rule, a cell is partly crystallised if its cations' strongest Bragg peak is over half a perfect crystal's. Glassy ones have 0.15 to 0.4 of it, and some lie between.", "The hybrid's gaps of these glasses can miss those of real films by about 2 eV either way. Silica's is 9.9 eV against a measured 8.9 (Afanas'ev and Stesmans, 2000), and MgO's barriers on GaN are 2.3 eV for holes and 0.1 for electrons, against a measured 1.2 and 2.8 (Supardan and colleagues, 2019)."], "quench_ps": 14.4, "partly_crystallised": false, "strongest_bragg_peak_of_the_cations": 0.241, "barriers_ev": {"electrons": -0.305, "holes": 2.092}, "r2scan_gap_at_one_k_point_ev": 2.643, "largest_force_left_ev_angstrom": 0.045, "structure_from_learned_potential": {"lattice_angstrom": [[9.228, 5.328, 0.0], [-9.228, 5.328, 0.0], [0.0, 0.0, 45.35]], "sites_fractional": [["Si", 0.9996, 0.5055, 0.6047], ["Si", 0.1675, 0.836, 0.6043], ["Si", 0.0005, 0.0042, 0.6045], ["Si", 0.161, 0.3329, 0.6038], ["Si", 0.3311, 0.6667, 0.6038], ["Si", 0.3324, 0.1696, 0.6044], ["Si", 0.5007, 0.5006, 0.6044], ["Si", 0.6693, 0.8352, 0.6054], ["Si", 0.499, 0.0011, 0.6042], ["Si", 0.6663, 0.3353, 0.6037], ["Si", 0.8329, 0.67, 0.6048], ["Si", 0.8298, 0.1669, 0.6048], ["C", 0.1664, 0.6695, 0.59], ["C", 0.3331, 0.0014, 0.5907], ["C", 0.1655, 0.1688, 0.5902], ["C", 0.3312, 0.4999, 0.591], ["C", 0.5006, 0.8336, 0.5913], ["C", 0.4992, 0.3339, 0.5901], ["C", 0.6676, 0.6693, 0.5906], ["C", 0.8337, 0.0023, 0.5907], ["C", 0.665, 0.1663, 0.5905], ["C", 0.8339, 0.5043, 0.5907], ["C", 0.001, 0.8366, 0.5911], ["C", 0.9952, 0.3356, 0.5907], ["Si", 0.1665, 0.6672, 0.5487], ["Si", 0.3333, 0.0001, 0.5489], ["Si", 0.1663, 0.167, 0.5488], ["Si", 0.3329, 0.4998, 0.549], ["Si", 0.5003, 0.8332, 0.5492], ["Si", 0.4997, 0.3333, 0.5488], ["Si", 0.6671, 0.6673, 0.549], ["Si", 0.8335, 0.0004, 0.549], ["Si", 0.6663, 0.1663, 0.5488], ["Si", 0.8336, 0.501, 0.549], ["Si", 0.0002, 0.8339, 0.5491], ["Si", 0.9987, 0.3336, 0.549], ["C", 0.1667, 0.5, 0.535], ["C", 0.3333, 0.8333, 0.535], ["C", 0.1667, 1.0, 0.535], ["C", 0.3333, 0.3333, 0.535], ["C", 0.5, 0.6667, 0.535], ["C", 0.5, 0.1667, 0.535], ["C", 0.6667, 0.5, 0.535], ["C", 0.8333, 0.8333, 0.535], ["C", 0.6667, 1.0, 0.535], ["C", 0.8333, 0.3333, 0.535], ["C", 0.0, 0.6667, 0.535], ["C", 0.0, 0.1667, 0.535], ["Si", 0.1667, 0.5, 0.4932], ["Si", 0.3333, 0.8333, 0.4932], ["Si", 0.1667, 1.0, 0.4932], ["Si", 0.3333, 0.3333, 0.4932], ["Si", 0.5, 0.6667, 0.4932], ["Si", 0.5, 0.1667, 0.4932], ["Si", 0.6667, 0.5, 0.4932], ["Si", 0.8333, 0.8333, 0.4932], ["Si", 0.6667, 1.0, 0.4932], ["Si", 0.8333, 0.3333, 0.4932], ["Si", 0.0, 0.6667, 0.4932], ["Si", 0.0, 0.1667, 0.4932], ["C", 0.1667, 0.6667, 0.4793], ["C", 0.3333, 0.0, 0.4793], ["C", 0.1667, 0.1667, 0.4793], ["C", 0.3333, 0.5, 0.4793], ["C", 0.5, 0.8333, 0.4793], ["C", 0.5, 0.3333, 0.4793], ["C", 0.6667, 0.6667, 0.4793], ["C", 0.8333, 0.0, 0.4793], ["C", 0.6667, 0.1667, 0.4793], ["C", 0.8333, 0.5, 0.4793], ["C", 0.0, 0.8333, 0.4793], ["C", 0.0, 0.3333, 0.4793], ["Si", 0.1667, 0.6667, 0.4377], ["Si", 0.3333, 0.0, 0.4377], ["Si", 0.1667, 0.1667, 0.4377], ["Si", 0.3333, 0.5, 0.4377], ["Si", 0.5, 0.8333, 0.4377], ["Si", 0.5, 0.3333, 0.4377], ["Si", 0.6667, 0.6667, 0.4377], ["Si", 0.8333, 0.0, 0.4377], ["Si", 0.6667, 0.1667, 0.4377], ["Si", 0.8333, 0.5, 0.4377], ["Si", 0.0, 0.8333, 0.4377], ["Si", 0.0, 0.3333, 0.4377], ["C", 1.0, 0.5, 0.424], ["C", 0.1667, 0.8333, 0.424], ["C", 0.0, 0.0, 0.424], ["C", 0.1667, 0.3333, 0.424], ["C", 0.3333, 0.6667, 0.424], ["C", 0.3333, 0.1667, 0.424], ["C", 0.5, 0.5, 0.424], ["C", 0.6667, 0.8333, 0.424], ["C", 0.5, 1.0, 0.424], ["C", 0.6667, 0.3333, 0.424], ["C", 0.8333, 0.6667, 0.424], ["C", 0.8333, 0.1667, 0.424], ["Si", 1.0, 0.5, 0.3822], ["Si", 0.1667, 0.8333, 0.3822], ["Si", 0.0, 0.0, 0.3822], ["Si", 0.1667, 0.3333, 0.3822], ["Si", 0.3333, 0.6667, 0.3822], ["Si", 0.3333, 0.1667, 0.3822], ["Si", 0.5, 0.5, 0.3822], ["Si", 0.6667, 0.8333, 0.3822], ["Si", 0.5, 1.0, 0.3822], ["Si", 0.6667, 0.3333, 0.3822], ["Si", 0.8333, 0.6667, 0.3822], ["Si", 0.8333, 0.1667, 0.3822], ["C", 0.1667, 0.6667, 0.3683], ["C", 0.3333, 0.0, 0.3683], ["C", 0.1667, 0.1667, 0.3683], ["C", 0.3333, 0.5, 0.3683], ["C", 0.5, 0.8333, 0.3683], ["C", 0.5, 0.3333, 0.3683], ["C", 0.6667, 0.6667, 0.3683], ["C", 0.8333, 0.0, 0.3683], ["C", 0.6667, 0.1667, 0.3683], ["C", 0.8333, 0.5, 0.3683], ["C", 0.0, 0.8333, 0.3683], ["C", 0.0, 0.3333, 0.3683], ["H", 0.1667, 0.6667, 0.3447], ["H", 0.3333, 0.0, 0.3447], ["H", 0.1667, 0.1667, 0.3447], ["H", 0.3333, 0.5, 0.3447], ["H", 0.5, 0.8333, 0.3447], ["H", 0.5, 0.3333, 0.3447], ["H", 0.6667, 0.6667, 0.3447], ["H", 0.8333, 0.0, 0.3447], ["H", 0.6667, 0.1667, 0.3447], ["H", 0.8333, 0.5, 0.3447], ["H", 0.0, 0.8333, 0.3447], ["H", 0.0, 0.3333, 0.3447], ["Si", 0.0052, 0.5066, 0.9982], ["Si", 0.1682, 0.8358, 1.0], ["Si", 0.9964, 0.9994, 0.0002], ["Si", 0.1696, 0.3307, 0.9979], ["Si", 0.3365, 0.6689, 0.0018], ["Si", 0.3314, 0.1625, 0.0008], ["Si", 0.5005, 0.5007, 0.0014], ["Si", 0.665, 0.8346, 0.0004], ["Si", 0.5013, 0.0024, 0.0009], ["Si", 0.6637, 0.333, 0.9995], ["Si", 0.8341, 0.6699, 0.0005], ["Si", 0.8282, 0.1665, 0.998], ["C", 0.1687, 0.669, 0.0139], ["C", 0.3337, 0.9993, 0.0145], ["C", 0.1657, 0.1655, 0.0136], ["C", 0.3328, 0.4992, 0.0139], ["C", 0.5009, 0.8357, 0.0145], ["C", 0.4983, 0.3329, 0.0139], ["C", 0.6672, 0.6681, 0.0142], ["C", 0.831, 0.0017, 0.0137], ["C", 0.6661, 0.1693, 0.0142], ["C", 0.8345, 0.501, 0.0123], ["C", 0.0009, 0.8342, 0.014], ["C", 0.0018, 0.3351, 0.0108], ["Si", 0.1667, 0.6669, 0.0555], ["Si", 0.3332, 0.9998, 0.0558], ["Si", 0.1663, 0.1666, 0.0553], ["Si", 0.3327, 0.4993, 0.0556], ["Si", 0.5005, 0.8341, 0.0559], ["Si", 0.4997, 0.3331, 0.0556], ["Si", 0.667, 0.6672, 0.0558], ["Si", 0.8328, 0.0006, 0.0553], ["Si", 0.6668, 0.1673, 0.0555], ["Si", 0.8338, 0.4999, 0.0549], ["Si", 0.0002, 0.8335, 0.0555], ["Si", 0.0004, 0.3336, 0.0542], ["C", 0.1667, 0.5, 0.0693], ["C", 0.3333, 0.8333, 0.0693], ["C", 0.1667, 1.0, 0.0693], ["C", 0.3333, 0.3333, 0.0693], ["C", 0.5, 0.6667, 0.0693], ["C", 0.5, 0.1667, 0.0693], ["C", 0.6667, 0.5, 0.0693], ["C", 0.8333, 0.8333, 0.0693], ["C", 0.6667, 1.0, 0.0693], ["C", 0.8333, 0.3333, 0.0693], ["C", 0.0, 0.6667, 0.0693], ["C", 0.0, 0.1667, 0.0693], ["Si", 0.1667, 0.5, 0.111], ["Si", 0.3333, 0.8333, 0.111], ["Si", 0.1667, 1.0, 0.111], ["Si", 0.3333, 0.3333, 0.111], ["Si", 0.5, 0.6667, 0.111], ["Si", 0.5, 0.1667, 0.111], ["Si", 0.6667, 0.5, 0.111], ["Si", 0.8333, 0.8333, 0.111], ["Si", 0.6667, 1.0, 0.111], ["Si", 0.8333, 0.3333, 0.111], ["Si", 0.0, 0.6667, 0.111], ["Si", 0.0, 0.1667, 0.111], ["C", 0.1667, 0.6667, 0.1249], ["C", 0.3333, 0.0, 0.1249], ["C", 0.1667, 0.1667, 0.1249], ["C", 0.3333, 0.5, 0.1249], ["C", 0.5, 0.8333, 0.1249], ["C", 0.5, 0.3333, 0.1249], ["C", 0.6667, 0.6667, 0.1249], ["C", 0.8333, 0.0, 0.1249], ["C", 0.6667, 0.1667, 0.1249], ["C", 0.8333, 0.5, 0.1249], ["C", 0.0, 0.8333, 0.1249], ["C", 0.0, 0.3333, 0.1249], ["Si", 0.1667, 0.6667, 0.1666], ["Si", 0.3333, 0.0, 0.1666], ["Si", 0.1667, 0.1667, 0.1666], ["Si", 0.3333, 0.5, 0.1666], ["Si", 0.5, 0.8333, 0.1666], ["Si", 0.5, 0.3333, 0.1666], ["Si", 0.6667, 0.6667, 0.1666], ["Si", 0.8333, 0.0, 0.1666], ["Si", 0.6667, 0.1667, 0.1666], ["Si", 0.8333, 0.5, 0.1666], ["Si", 0.0, 0.8333, 0.1666], ["Si", 0.0, 0.3333, 0.1666], ["C", 1.0, 0.5, 0.1803], ["C", 0.1667, 0.8333, 0.1803], ["C", 0.0, 0.0, 0.1803], ["C", 0.1667, 0.3333, 0.1803], ["C", 0.3333, 0.6667, 0.1803], ["C", 0.3333, 0.1667, 0.1803], ["C", 0.5, 0.5, 0.1803], ["C", 0.6667, 0.8333, 0.1803], ["C", 0.5, 1.0, 0.1803], ["C", 0.6667, 0.3333, 0.1803], ["C", 0.8333, 0.6667, 0.1803], ["C", 0.8333, 0.1667, 0.1803], ["Si", 1.0, 0.5, 0.2221], ["Si", 0.1667, 0.8333, 0.2221], ["Si", 0.0, 0.0, 0.2221], ["Si", 0.1667, 0.3333, 0.2221], ["Si", 0.3333, 0.6667, 0.2221], ["Si", 0.3333, 0.1667, 0.2221], ["Si", 0.5, 0.5, 0.2221], ["Si", 0.6667, 0.8333, 0.2221], ["Si", 0.5, 1.0, 0.2221], ["Si", 0.6667, 0.3333, 0.2221], ["Si", 0.8333, 0.6667, 0.2221], ["Si", 0.8333, 0.1667, 0.2221], ["C", 0.1667, 0.6667, 0.236], ["C", 0.3333, 0.0, 0.236], ["C", 0.1667, 0.1667, 0.236], ["C", 0.3333, 0.5, 0.236], ["C", 0.5, 0.8333, 0.236], ["C", 0.5, 0.3333, 0.236], ["C", 0.6667, 0.6667, 0.236], ["C", 0.8333, 0.0, 0.236], ["C", 0.6667, 0.1667, 0.236], ["C", 0.8333, 0.5, 0.236], ["C", 0.0, 0.8333, 0.236], ["C", 0.0, 0.3333, 0.236], ["H", 0.1667, 0.6667, 0.2596], ["H", 0.3333, 0.0, 0.2596], ["H", 0.1667, 0.1667, 0.2596], ["H", 0.3333, 0.5, 0.2596], ["H", 0.5, 0.8333, 0.2596], ["H", 0.5, 0.3333, 0.2596], ["H", 0.6667, 0.6667, 0.2596], ["H", 0.8333, 0.0, 0.2596], ["H", 0.6667, 0.1667, 0.2596], ["H", 0.8333, 0.5, 0.2596], ["H", 0.0, 0.8333, 0.2596], ["H", 0.0, 0.3333, 0.2596], ["Ga", 0.9721, 0.1825, 0.6682], ["O", 0.8437, 0.5206, 0.69], ["O", 0.4824, 0.1156, 0.9158], ["O", 0.3128, 0.4897, 0.6853], ["Ga", 0.677, 0.3503, 0.6769], ["O", 0.4597, 0.115, 0.7431], ["O", 0.1065, 0.8072, 0.746], ["O", 0.802, 0.1586, 0.9629], ["O", 0.7689, 0.2244, 0.9069], ["O", 0.3068, 0.5581, 0.9154], ["Zr", 0.8282, 0.8609, 0.9352], ["Ga", 0.7923, 0.8031, 0.6686], ["O", 0.3476, 0.8293, 0.7616], ["O", 0.1751, 0.8387, 0.9636], ["Ga", 0.8814, 0.4171, 0.8932], ["O", 0.353, 0.3554, 0.7321], ["Ga", 0.1738, 0.0638, 0.6647], ["O", 0.82, 0.1563, 0.6416], ["Ga", 0.1618, 0.4949, 0.6625], ["O", 0.5012, 0.0096, 0.9645], ["O", 0.6644, 0.1846, 0.6931], ["O", 0.9636, 0.8272, 0.6881], ["O", 0.3064, 0.4156, 0.8556], ["Ga", 0.3298, 0.8257, 0.6625], ["O", 0.6255, 0.6717, 0.692], ["Ga", 0.278, 0.2538, 0.9394], ["O", 0.6763, 0.3334, 0.6385], ["O", 0.0328, 0.3575, 0.6905], ["O", 0.9199, 0.1411, 0.7909], ["O", 0.6491, 0.3278, 0.9632], ["Ga", 0.0709, 0.9387, 0.7226], ["O", 0.1693, 0.6907, 0.6886], ["Ga", 0.7987, 0.0154, 0.7319], ["O", 0.5791, 0.89, 0.8033], ["Ga", 0.3381, 0.9759, 0.9408], ["Ga", 0.5192, 0.7416, 0.711], ["O", 0.0548, 0.5972, 0.9075], ["O", 0.2499, 0.0234, 0.6979], ["O", 0.1077, 0.7377, 0.8082], ["Ga", 0.6566, 0.522, 0.7736], ["O", 0.802, 0.5659, 0.8016], ["O", 0.8028, 0.0122, 0.6896], ["O", 0.4898, 0.3594, 0.7903], ["Ga", 0.3019, 0.9744, 0.766], ["O", 0.9506, 0.9955, 0.7426], ["O", 0.3151, 0.6645, 0.6404], ["Ga", 0.4812, 0.7583, 0.7741], ["O", 0.0225, 0.3456, 0.8855], ["O", 0.1373, 0.3292, 0.6395], ["O", 0.5381, 0.6075, 0.7739], ["Ga", 0.9616, 0.7309, 0.7819], ["O", 0.0269, 0.5417, 0.9618], ["Ga", 0.8754, 0.1531, 0.8874], ["O", 0.1539, 0.8786, 0.866], ["O", 0.4076, 0.2203, 0.8515], ["Ga", 0.6494, 0.2048, 0.734], ["O", 0.8329, 0.6781, 0.9639], ["Ga", 0.1601, 0.5984, 0.8155], ["Ga", 0.4816, 0.2156, 0.8139], ["Ga", 0.4162, 0.2073, 0.8915], ["O", 0.0142, 0.5261, 0.6413], ["O", 0.2132, 0.6268, 0.8559], ["O", 0.3241, 0.166, 0.6399], ["O", 0.666, 0.2345, 0.8124], ["Ga", 0.6257, 0.4814, 0.9345], ["O", 0.2228, 0.1188, 0.9081], ["Ga", 0.4783, 0.6394, 0.9402], ["O", 0.4486, 0.362, 0.9161], ["O", 0.0095, 0.9103, 0.7983], ["O", 0.0903, 0.0579, 0.8498], ["O", 0.1866, 0.326, 0.9619], ["Ga", 0.2037, 0.6313, 0.9368], ["O", 0.8238, 0.6694, 0.7507], ["Ga", 0.8541, 0.5378, 0.7302], ["O", 0.6827, 0.846, 0.6415], ["Ga", 0.4801, 0.4854, 0.6779], ["O", 0.6208, 0.866, 0.7415], ["O", 0.3495, 0.6729, 0.9652], ["O", 0.1711, 0.8363, 0.6418], ["Zr", 0.198, 0.6751, 0.7342], ["O", 0.3251, 0.1445, 0.9645], ["O", 0.4834, 0.866, 0.688], ["Ga", 0.9505, 0.6499, 0.9355], ["O", 0.8409, 0.4702, 0.8592], ["Ga", 0.2158, 0.4764, 0.8789], ["O", 0.0032, 0.0121, 0.6412], ["O", 0.6881, 0.3872, 0.7452], ["Ga", 0.1847, 0.3419, 0.712], ["O", 0.3266, 0.0309, 0.8059], ["O", 0.5006, 0.5017, 0.9648], ["O", 0.5075, 0.3363, 0.6912], ["Ga", 0.1879, 0.7456, 0.8818], ["O", 0.2992, 0.8159, 0.9161], ["Ga", 0.6592, 0.1776, 0.9411], ["O", 0.3589, 0.6277, 0.7345], ["O", 0.7786, 0.0761, 0.8539], ["Ga", 0.236, 0.2401, 0.8411], ["Ga", 0.822, 0.4276, 0.8216], ["O", 0.6531, 0.8223, 0.9641], ["O", 0.9097, 0.0137, 0.9027], ["Ga", 0.3696, 0.1966, 0.7209], ["Ga", 0.9661, 0.326, 0.7689], ["O", 0.4935, 0.991, 0.6409], ["O", 0.7878, 0.4942, 0.9186], ["O", 0.1266, 0.3368, 0.7517], ["O", 0.9833, 0.423, 0.8054], ["O", 0.0017, 0.5101, 0.7469], ["Ga", 0.1455, 0.9243, 0.8266], ["O", 0.6412, 0.6663, 0.9201], ["O", 0.5132, 0.5063, 0.6392], ["O", 0.209, 0.0794, 0.7526], ["O", 0.7976, 0.1816, 0.7475], ["O", 0.2932, 0.5859, 0.792], ["Ga", 0.0638, 0.9754, 0.8876], ["Ga", 0.9919, 0.675, 0.6666], ["Zr", 0.7343, 0.0763, 0.8136], ["O", 0.1123, 0.1635, 0.6905], ["O", 0.2086, 0.2443, 0.8009], ["O", 0.8436, 0.6831, 0.6414], ["Ga", 0.0573, 0.0851, 0.7784], ["Ga", 0.6494, 0.0271, 0.6691], ["O", 0.9779, 0.9892, 0.9648], ["Zr", 0.3356, 0.4232, 0.7744], ["O", 0.9715, 0.8138, 0.9145]]}, "structure_after_r2scan": {"lattice_angstrom": [[9.228, 5.328, 0.0], [-9.228, 5.328, 0.0], [0.0, 0.0, 45.35]], "sites_fractional": [["Si", 0.9997, 0.5037, 0.6047], ["Si", 0.1674, 0.8346, 0.6043], ["Si", 0.0002, 0.0025, 0.6043], ["Si", 0.1617, 0.3317, 0.6037], ["Si", 0.3311, 0.6651, 0.6037], ["Si", 0.3324, 0.1681, 0.6045], ["Si", 0.5006, 0.4989, 0.6043], ["Si", 0.6684, 0.834, 0.6052], ["Si", 0.4986, 0.9995, 0.6042], ["Si", 0.6664, 0.3338, 0.6038], ["Si", 0.8324, 0.6682, 0.6047], ["Si", 0.8304, 0.1656, 0.6047], ["C", 0.1664, 0.6683, 0.5901], ["C", 0.333, 0.0003, 0.5908], ["C", 0.1655, 0.1675, 0.5902], ["C", 0.3315, 0.4987, 0.591], ["C", 0.5, 0.8324, 0.5913], ["C", 0.4992, 0.3325, 0.5902], ["C", 0.667, 0.6681, 0.5908], ["C", 0.8334, 0.0009, 0.5906], ["C", 0.665, 0.165, 0.5907], ["C", 0.8338, 0.5028, 0.5908], ["C", 0.0007, 0.835, 0.5912], ["C", 0.9958, 0.3343, 0.5908], ["Si", 0.1664, 0.667, 0.5487], ["Si", 0.3333, 0.9999, 0.549], ["Si", 0.1664, 0.1668, 0.5488], ["Si", 0.3329, 0.4996, 0.549], ["Si", 0.5002, 0.8329, 0.5491], ["Si", 0.4996, 0.3329, 0.5489], ["Si", 0.667, 0.6671, 0.5491], ["Si", 0.8335, 0.0001, 0.549], ["Si", 0.6663, 0.166, 0.5489], ["Si", 0.8336, 0.5008, 0.549], ["Si", 0.0002, 0.8336, 0.5491], ["Si", 0.9986, 0.3334, 0.549], ["C", 0.1667, 0.5, 0.535], ["C", 0.3333, 0.8333, 0.535], ["C", 0.1667, 1.0, 0.535], ["C", 0.3333, 0.3333, 0.535], ["C", 0.5, 0.6667, 0.535], ["C", 0.5, 0.1667, 0.535], ["C", 0.6667, 0.5, 0.535], ["C", 0.8333, 0.8333, 0.535], ["C", 0.6667, 1.0, 0.535], ["C", 0.8333, 0.3333, 0.535], ["C", 0.0, 0.6667, 0.535], ["C", 0.0, 0.1667, 0.535], ["Si", 0.1667, 0.5, 0.4932], ["Si", 0.3333, 0.8333, 0.4932], ["Si", 0.1667, 1.0, 0.4932], ["Si", 0.3333, 0.3333, 0.4932], ["Si", 0.5, 0.6667, 0.4932], ["Si", 0.5, 0.1667, 0.4932], ["Si", 0.6667, 0.5, 0.4932], ["Si", 0.8333, 0.8333, 0.4932], ["Si", 0.6667, 1.0, 0.4932], ["Si", 0.8333, 0.3333, 0.4932], ["Si", 0.0, 0.6667, 0.4932], ["Si", 0.0, 0.1667, 0.4932], ["C", 0.1667, 0.6667, 0.4793], ["C", 0.3333, 0.0, 0.4793], ["C", 0.1667, 0.1667, 0.4793], ["C", 0.3333, 0.5, 0.4793], ["C", 0.5, 0.8333, 0.4793], ["C", 0.5, 0.3333, 0.4793], ["C", 0.6667, 0.6667, 0.4793], ["C", 0.8333, 0.0, 0.4793], ["C", 0.6667, 0.1667, 0.4793], ["C", 0.8333, 0.5, 0.4793], ["C", 0.0, 0.8333, 0.4793], ["C", 0.0, 0.3333, 0.4793], ["Si", 0.1667, 0.6667, 0.4377], ["Si", 0.3333, 0.0, 0.4377], ["Si", 0.1667, 0.1667, 0.4377], ["Si", 0.3333, 0.5, 0.4377], ["Si", 0.5, 0.8333, 0.4377], ["Si", 0.5, 0.3333, 0.4377], ["Si", 0.6667, 0.6667, 0.4377], ["Si", 0.8333, 0.0, 0.4377], ["Si", 0.6667, 0.1667, 0.4377], ["Si", 0.8333, 0.5, 0.4377], ["Si", 0.0, 0.8333, 0.4377], ["Si", 0.0, 0.3333, 0.4377], ["C", 1.0, 0.5, 0.424], ["C", 0.1667, 0.8333, 0.424], ["C", 0.0, 0.0, 0.424], ["C", 0.1667, 0.3333, 0.424], ["C", 0.3333, 0.6667, 0.424], ["C", 0.3333, 0.1667, 0.424], ["C", 0.5, 0.5, 0.424], ["C", 0.6667, 0.8333, 0.424], ["C", 0.5, 1.0, 0.424], ["C", 0.6667, 0.3333, 0.424], ["C", 0.8333, 0.6667, 0.424], ["C", 0.8333, 0.1667, 0.424], ["Si", 1.0, 0.5, 0.3822], ["Si", 0.1667, 0.8333, 0.3822], ["Si", 0.0, 0.0, 0.3822], ["Si", 0.1667, 0.3333, 0.3822], ["Si", 0.3333, 0.6667, 0.3822], ["Si", 0.3333, 0.1667, 0.3822], ["Si", 0.5, 0.5, 0.3822], ["Si", 0.6667, 0.8333, 0.3822], ["Si", 0.5, 1.0, 0.3822], ["Si", 0.6667, 0.3333, 0.3822], ["Si", 0.8333, 0.6667, 0.3822], ["Si", 0.8333, 0.1667, 0.3822], ["C", 0.1667, 0.6667, 0.3683], ["C", 0.3333, 0.0, 0.3683], ["C", 0.1667, 0.1667, 0.3683], ["C", 0.3333, 0.5, 0.3683], ["C", 0.5, 0.8333, 0.3683], ["C", 0.5, 0.3333, 0.3683], ["C", 0.6667, 0.6667, 0.3683], ["C", 0.8333, 0.0, 0.3683], ["C", 0.6667, 0.1667, 0.3683], ["C", 0.8333, 0.5, 0.3683], ["C", 0.0, 0.8333, 0.3683], ["C", 0.0, 0.3333, 0.3683], ["H", 0.1667, 0.6667, 0.3447], ["H", 0.3333, 0.0, 0.3447], ["H", 0.1667, 0.1667, 0.3447], ["H", 0.3333, 0.5, 0.3447], ["H", 0.5, 0.8333, 0.3447], ["H", 0.5, 0.3333, 0.3447], ["H", 0.6667, 0.6667, 0.3447], ["H", 0.8333, 0.0, 0.3447], ["H", 0.6667, 0.1667, 0.3447], ["H", 0.8333, 0.5, 0.3447], ["H", 0.0, 0.8333, 0.3447], ["H", 0.0, 0.3333, 0.3447], ["Si", 0.0049, 0.5044, 0.9984], ["Si", 0.1685, 0.8341, 0.9999], ["Si", 0.9963, 0.9975, 0.0001], ["Si", 0.1696, 0.3286, 0.9978], ["Si", 0.3364, 0.6666, 0.0018], ["Si", 0.3313, 0.1606, 0.0007], ["Si", 0.5004, 0.4986, 0.0014], ["Si", 0.6651, 0.8327, 0.0003], ["Si", 0.5013, 0.0003, 0.001], ["Si", 0.6636, 0.331, 0.9995], ["Si", 0.8341, 0.6675, 0.0004], ["Si", 0.8284, 0.1649, 0.9981], ["C", 0.1689, 0.6673, 0.0138], ["C", 0.334, 0.9979, 0.0145], ["C", 0.1655, 0.1635, 0.0135], ["C", 0.3328, 0.4975, 0.0138], ["C", 0.5009, 0.8337, 0.0144], ["C", 0.4983, 0.3311, 0.0138], ["C", 0.6673, 0.6664, 0.0141], ["C", 0.8313, 0.0003, 0.0136], ["C", 0.6662, 0.1676, 0.0142], ["C", 0.8342, 0.4991, 0.0123], ["C", 0.0009, 0.8325, 0.0138], ["C", 0.0018, 0.3333, 0.0108], ["Si", 0.1669, 0.6667, 0.0555], ["Si", 0.3332, 0.9995, 0.0558], ["Si", 0.1662, 0.1662, 0.0552], ["Si", 0.3327, 0.4989, 0.0555], ["Si", 0.5005, 0.8338, 0.0558], ["Si", 0.4996, 0.3326, 0.0555], ["Si", 0.6671, 0.6669, 0.0556], ["Si", 0.8327, 0.0002, 0.0552], ["Si", 0.6667, 0.167, 0.0554], ["Si", 0.8336, 0.4995, 0.0549], ["Si", 0.0003, 0.8332, 0.0554], ["Si", 0.0005, 0.3333, 0.0542], ["C", 0.1667, 0.5, 0.0693], ["C", 0.3333, 0.8333, 0.0693], ["C", 0.1667, 1.0, 0.0693], ["C", 0.3333, 0.3333, 0.0693], ["C", 0.5, 0.6667, 0.0693], ["C", 0.5, 0.1667, 0.0693], ["C", 0.6667, 0.5, 0.0693], ["C", 0.8333, 0.8333, 0.0693], ["C", 0.6667, 1.0, 0.0693], ["C", 0.8333, 0.3333, 0.0693], ["C", 0.0, 0.6667, 0.0693], ["C", 0.0, 0.1667, 0.0693], ["Si", 0.1667, 0.5, 0.111], ["Si", 0.3333, 0.8333, 0.111], ["Si", 0.1667, 1.0, 0.111], ["Si", 0.3333, 0.3333, 0.111], ["Si", 0.5, 0.6667, 0.111], ["Si", 0.5, 0.1667, 0.111], ["Si", 0.6667, 0.5, 0.111], ["Si", 0.8333, 0.8333, 0.111], ["Si", 0.6667, 1.0, 0.111], ["Si", 0.8333, 0.3333, 0.111], ["Si", 0.0, 0.6667, 0.111], ["Si", 0.0, 0.1667, 0.111], ["C", 0.1667, 0.6667, 0.1249], ["C", 0.3333, 0.0, 0.1249], ["C", 0.1667, 0.1667, 0.1249], ["C", 0.3333, 0.5, 0.1249], ["C", 0.5, 0.8333, 0.1249], ["C", 0.5, 0.3333, 0.1249], ["C", 0.6667, 0.6667, 0.1249], ["C", 0.8333, 0.0, 0.1249], ["C", 0.6667, 0.1667, 0.1249], ["C", 0.8333, 0.5, 0.1249], ["C", 0.0, 0.8333, 0.1249], ["C", 0.0, 0.3333, 0.1249], ["Si", 0.1667, 0.6667, 0.1666], ["Si", 0.3333, 0.0, 0.1666], ["Si", 0.1667, 0.1667, 0.1666], ["Si", 0.3333, 0.5, 0.1666], ["Si", 0.5, 0.8333, 0.1666], ["Si", 0.5, 0.3333, 0.1666], ["Si", 0.6667, 0.6667, 0.1666], ["Si", 0.8333, 0.0, 0.1666], ["Si", 0.6667, 0.1667, 0.1666], ["Si", 0.8333, 0.5, 0.1666], ["Si", 0.0, 0.8333, 0.1666], ["Si", 0.0, 0.3333, 0.1666], ["C", 1.0, 0.5, 0.1803], ["C", 0.1667, 0.8333, 0.1803], ["C", 0.0, 0.0, 0.1803], ["C", 0.1667, 0.3333, 0.1803], ["C", 0.3333, 0.6667, 0.1803], ["C", 0.3333, 0.1667, 0.1803], ["C", 0.5, 0.5, 0.1803], ["C", 0.6667, 0.8333, 0.1803], ["C", 0.5, 1.0, 0.1803], ["C", 0.6667, 0.3333, 0.1803], ["C", 0.8333, 0.6667, 0.1803], ["C", 0.8333, 0.1667, 0.1803], ["Si", 1.0, 0.5, 0.2221], ["Si", 0.1667, 0.8333, 0.2221], ["Si", 0.0, 0.0, 0.2221], ["Si", 0.1667, 0.3333, 0.2221], ["Si", 0.3333, 0.6667, 0.2221], ["Si", 0.3333, 0.1667, 0.2221], ["Si", 0.5, 0.5, 0.2221], ["Si", 0.6667, 0.8333, 0.2221], ["Si", 0.5, 1.0, 0.2221], ["Si", 0.6667, 0.3333, 0.2221], ["Si", 0.8333, 0.6667, 0.2221], ["Si", 0.8333, 0.1667, 0.2221], ["C", 0.1667, 0.6667, 0.236], ["C", 0.3333, 0.0, 0.236], ["C", 0.1667, 0.1667, 0.236], ["C", 0.3333, 0.5, 0.236], ["C", 0.5, 0.8333, 0.236], ["C", 0.5, 0.3333, 0.236], ["C", 0.6667, 0.6667, 0.236], ["C", 0.8333, 0.0, 0.236], ["C", 0.6667, 0.1667, 0.236], ["C", 0.8333, 0.5, 0.236], ["C", 0.0, 0.8333, 0.236], ["C", 0.0, 0.3333, 0.236], ["H", 0.1667, 0.6667, 0.2596], ["H", 0.3333, 0.0, 0.2596], ["H", 0.1667, 0.1667, 0.2596], ["H", 0.3333, 0.5, 0.2596], ["H", 0.5, 0.8333, 0.2596], ["H", 0.5, 0.3333, 0.2596], ["H", 0.6667, 0.6667, 0.2596], ["H", 0.8333, 0.0, 0.2596], ["H", 0.6667, 0.1667, 0.2596], ["H", 0.8333, 0.5, 0.2596], ["H", 0.0, 0.8333, 0.2596], ["H", 0.0, 0.3333, 0.2596], ["Ga", 0.9783, 0.1779, 0.6672], ["O", 0.8461, 0.5127, 0.6898], ["O", 0.4813, 0.1081, 0.9157], ["O", 0.3183, 0.4849, 0.6855], ["Ga", 0.6809, 0.3398, 0.6768], ["O", 0.4636, 0.1032, 0.7424], ["O", 0.1098, 0.7956, 0.7456], ["O", 0.8026, 0.1572, 0.9629], ["O", 0.7668, 0.2157, 0.9068], ["O", 0.3069, 0.5502, 0.9154], ["Zr", 0.8287, 0.8547, 0.9355], ["Ga", 0.7955, 0.8035, 0.6683], ["O", 0.3502, 0.8173, 0.7619], ["O", 0.176, 0.8359, 0.9636], ["Ga", 0.8816, 0.4089, 0.8934], ["O", 0.3559, 0.344, 0.7321], ["Ga", 0.1732, 0.0523, 0.6643], ["O", 0.8225, 0.1534, 0.6417], ["Ga", 0.165, 0.4924, 0.6627], ["O", 0.5018, 0.0059, 0.9645], ["O", 0.6692, 0.1739, 0.6925], ["O", 0.9683, 0.8228, 0.6877], ["O", 0.3057, 0.3983, 0.8572], ["Ga", 0.3313, 0.8227, 0.6625], ["O", 0.6298, 0.666, 0.6913], ["Ga", 0.2767, 0.2483, 0.9394], ["O", 0.6775, 0.3332, 0.6385], ["O", 0.0372, 0.351, 0.6905], ["O", 0.925, 0.1292, 0.7908], ["O", 0.6498, 0.325, 0.963], ["Ga", 0.0757, 0.9285, 0.7224], ["O", 0.1725, 0.6835, 0.6886], ["Ga", 0.8023, 0.0026, 0.7313], ["O", 0.5848, 0.8791, 0.8025], ["Ga", 0.3389, 0.9682, 0.941], ["Ga", 0.519, 0.7313, 0.7102], ["O", 0.0549, 0.5884, 0.9075], ["O", 0.2532, 0.0153, 0.6975], ["O", 0.1113, 0.7249, 0.8082], ["Ga", 0.6604, 0.5097, 0.7734], ["O", 0.8064, 0.5541, 0.8013], ["O", 0.8071, 0.0005, 0.689], ["O", 0.4941, 0.3481, 0.7906], ["Ga", 0.3077, 0.9645, 0.7659], ["O", 0.9548, 0.9843, 0.7423], ["O", 0.3157, 0.6616, 0.6404], ["Ga", 0.4852, 0.7464, 0.7736], ["O", 0.0229, 0.3363, 0.886], ["O", 0.139, 0.3274, 0.6396], ["O", 0.5418, 0.5947, 0.7738], ["Ga", 0.9658, 0.7188, 0.7816], ["O", 0.0259, 0.538, 0.9619], ["Ga", 0.875, 0.1446, 0.8876], ["O", 0.1559, 0.8666, 0.8661], ["O", 0.4104, 0.2099, 0.8515], ["Ga", 0.6535, 0.1922, 0.7333], ["O", 0.8323, 0.6727, 0.9636], ["Ga", 0.1638, 0.586, 0.8155], ["Ga", 0.485, 0.2041, 0.8142], ["Ga", 0.4156, 0.2011, 0.8917], ["O", 0.0147, 0.5227, 0.6413], ["O", 0.2158, 0.6151, 0.8561], ["O", 0.3231, 0.1626, 0.64], ["O", 0.6693, 0.223, 0.8123], ["Ga", 0.6256, 0.4769, 0.9344], ["O", 0.2216, 0.1142, 0.9075], ["Ga", 0.4787, 0.635, 0.9404], ["O", 0.4486, 0.3552, 0.9163], ["O", 0.015, 0.8984, 0.7979], ["O", 0.0919, 0.0443, 0.8494], ["O", 0.1866, 0.3227, 0.9618], ["Ga", 0.2026, 0.6221, 0.9371], ["O", 0.8273, 0.6565, 0.7505], ["Ga", 0.8577, 0.5253, 0.7299], ["O", 0.6814, 0.8461, 0.6416], ["Ga", 0.485, 0.4782, 0.6776], ["O", 0.624, 0.8539, 0.7408], ["O", 0.349, 0.6685, 0.9652], ["O", 0.171, 0.8349, 0.642], ["Zr", 0.2006, 0.6641, 0.7339], ["O", 0.3245, 0.1407, 0.9644], ["O", 0.4856, 0.8584, 0.6878], ["Ga", 0.9498, 0.642, 0.9355], ["O", 0.8482, 0.4616, 0.8586], ["Ga", 0.2167, 0.4649, 0.8793], ["O", 0.0019, 0.0086, 0.6413], ["O", 0.693, 0.3743, 0.7452], ["Ga", 0.1894, 0.3342, 0.7116], ["O", 0.3312, 0.0189, 0.806], ["O", 0.5008, 0.4982, 0.9648], ["O", 0.5127, 0.3292, 0.6912], ["Ga", 0.1911, 0.7348, 0.882], ["O", 0.3002, 0.8074, 0.9163], ["Ga", 0.6587, 0.173, 0.9414], ["O", 0.363, 0.6191, 0.7348], ["O", 0.7812, 0.0683, 0.8537], ["Ga", 0.2375, 0.2267, 0.8411], ["Ga", 0.8257, 0.4157, 0.8213], ["O", 0.654, 0.8195, 0.9639], ["O", 0.909, 0.0036, 0.9022], ["Ga", 0.3743, 0.1871, 0.7204], ["Ga", 0.9698, 0.3135, 0.7685], ["O", 0.4936, 0.9874, 0.641], ["O", 0.7872, 0.4882, 0.9179], ["O", 0.1302, 0.3252, 0.7515], ["O", 0.9866, 0.4103, 0.8051], ["O", 0.0051, 0.4988, 0.7468], ["Ga", 0.149, 0.9112, 0.8266], ["O", 0.641, 0.6605, 0.9202], ["O", 0.5123, 0.5032, 0.6391], ["O", 0.2137, 0.068, 0.7526], ["O", 0.8009, 0.1684, 0.7473], ["O", 0.2974, 0.5723, 0.7925], ["Ga", 0.0642, 0.9646, 0.8875], ["Ga", 0.9905, 0.6684, 0.666], ["Zr", 0.7389, 0.0657, 0.8132], ["O", 0.1165, 0.1571, 0.69], ["O", 0.2125, 0.2328, 0.8009], ["O", 0.8426, 0.6806, 0.6414], ["Ga", 0.0618, 0.0732, 0.7782], ["Ga", 0.6528, 0.0143, 0.6676], ["O", 0.9779, 0.9858, 0.9645], ["Zr", 0.3394, 0.4112, 0.7743], ["O", 0.9724, 0.8062, 0.9147]]}, "definitions": "The barrier for holes is the channel's valence edge less the insulator's, and that for electrons is the insulator's conduction edge less the channel's. By our own rule, the glass's valence edge passes over one filled level for every 20 anions, which in oxides usually puts it 0.2 to 0.7 eV under the highest, and with nitrogen can put it further. Its conduction edge passes over up to as many empty levels that are spread over fewer than ten atoms.", "run_times": ["r²SCAN and HSE06 on the channel's crystal (8 atoms): 8 s on 16 vCPUs (Intel Xeon).", "melt, quench and vibrations of the glass with PET-MAD, 6 runs (120 atoms): 2,066 to 2,532 s each on 4 vCPUs (AMD EPYC).", "r²SCAN relaxation of the glass in the DFT code, 6 runs (120 atoms): 149 to 357 s each on 16 vCPUs (AMD EPYC, Intel Xeon).", "levels of the glass in the DFT code, once with HSE06 and twice with dielectric-dependent PBE0, 6 runs (120 atoms): 392 to 522 s each on 16 vCPUs (AMD EPYC).", "melt and quench of the insulator on the channel with PET-MAD, 10 runs (292 atoms): 1,098 to 2,072 s each on 16 vCPUs (AMD EPYC).", "r²SCAN relaxation of the stack in the DFT code, 10 runs (388 atoms): 188 to 617 s each on 16 vCPUs (AMD EPYC, Intel Xeon)."]}